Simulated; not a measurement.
{"film": "silicon-rich hydrogenated amorphous silicon nitride (SiN:H) with 13% H", "gas": "HBr", "bond": "Si–N", "reaction": "Si–N + HBr → Si–Br + H–N", "method": "Plane-wave PAW DFT in VASP 6.6.1, at Γ, in fixed periodic cells with one molecule and no spin. The learned potential PET-MAD, with D3(BJ), proposed paths from each bond's roomiest sides, chose the bonds that DFT repeats, and chose the optimiser's steps. r²SCAN+rVV10 converged every minimum and saddle on its own forces at 400 eV, and relaxed down both sides of each saddle. Vibrations, and the energies that an outcome or a doubt quotes, are also at those settings. The other energies are single points at those structures, at 600 eV and with harder PAW datasets for most non-metals, in r²SCAN+rVV10, r²SCAN, rev-vdW-DF2 and PBE0-D3(BJ), of which the last three may prefer other structures. The top and the products were also tried as a triplet and with opposed spins, in r²SCAN+rVV10.", "cells": "The film is modelled by 5 periodic cells, with no surface, which were chosen from 12 for a low energy and a wide gap. Each was built from chosen groups, with no dangling bond, by Wooten, Winer and Weaire's bond switching on our own rough springs, at a chosen 2.6 g/cm³, so its chemistry is assumed, and a deposited film has more defects. The learned potential PET-MAD-S 1.6 then relaxed each, with or without a brief anneal, and kept whichever of 50 or more local disturbances lowered it, and r²SCAN+rVV10 relaxed it to zero stress. This record uses 3 of them, with their atoms relaxed again in VASP.", "atoms_in_a_cell": {"Si": 52, "N": 56, "H": 16}, "check_against_measurements": "These reactions missed our check against the literature, which is thin, and covers only H₂O and H₂ at Si–O, Ge–O, Si–Si and Si–N. With zero-point energies, r²SCAN+rVV10's lowest energies of reaction were 0.5 to 1.6 eV under four measured enthalpies, in silica, a sodium silicate and amorphous silicon, with one sign right. That mean error of 1.1 eV, or 530% of their size, misses both our first mark of 35% and the looser 0.3 eV that replaced it. Looking afterwards, we found each measured value between our lowest and typical ones, so these quickly made cells' most strained bonds are probably weaker than those that such measurements see. Only two of three measured orders were right, as H₂ came out harder to free from silicon than from its nitride. Two barriers met their mark of 25% on average, which says little: H₂'s release from silicon was 36% too high, and SiO₂'s typical barrier for H₂O matched a value that a model only extrapolates from the growth of cracks.", "known_errors": "In 14 such reactions of small molecules, all four functionals put the top too low against CCSD(T), by 0.16 to 0.23 eV on average (12 to 18%). So their agreement doesn't bound the error, and a rate may be 10³ to 10⁴ times too high at 25 °C, though tunnelling would raise the true one. Their energies of reaction were 0.03 to 0.05 eV off (4 to 8%). At 26 bonds in films, none of them a sulphide or selenide, our second DFT code agreed in r²SCAN+rVV10 to about 0.01 eV (1 to 2%). So did a 2×2×2 mesh, but for In₂O₃ and silicon's Si–Si, where it was 0.05 to 0.08 eV higher (3 to 13%). The search can miss the molecule's lowest pose near a bond, which leaves a barrier too low. The rest is by the learned potential. In a cell twice as wide, tops moved by 0.05 eV on average (3%) and products by 0.08 eV (13%), mostly down. The choice of random bonds leaves a typical value unsure by about 0.2 eV (11% of a top, and 27% of an energy of reaction), and a lowest value depends on these cells' few most strained bonds. In eight cases of silicon's compounds with no metal, a search with twice the effort moved no lowest or median top or energy of reaction by over 0.07 eV (7% of their mean size).", "definitions": "The molecule H–Y splits across one of the film's bonds M–X, to give M–Y and X–H. Here M is Si, X is N, and Y is the molecule's Br. Energies over the free gas include the strain of making room in a cell of fixed volume, which a surface would spare, and which can outweigh the bonds' own energies in a dense film or for a large molecule. The molecule reacts alone, inside the film. A second molecule, a surface, a charge or a radical can lower the barrier greatly. Other reactions, as where H goes to an atom that isn't bonded to M, weren't searched, and may be easier or end lower. These products too may lie lower once they have moved further apart. The top is the path's highest saddle, and the barrier counts from the lowest minimum found before it, which is usually the intact molecule near the bond or bound to M. Its way through the film to that minimum isn't included, and may be the slower step. The potential also proposed other forms of the molecule and of the products near the path's two ends, and the ways between those and the path weren't followed. The energy of reaction is that of the products' lowest form found. Where the film relaxed lower once the gas was taken away, energies count from that. Rates are for one bond, by harmonic transition-state theory, with no tunnelling or back reaction. Only the molecule, M, X and X's own H vibrate, none more softly than 60 cm⁻¹. A prefactor goes with the barrier as given, and so holds the zero-point term. The rate at 1 bar is the rate once there times the chance that a molecule is there, in equilibrium with an ideal gas, and free energies have each gas at 1 bar. The film needn't last at these temperatures.", "search": "The cells have 492 such bonds. The potential searched 24 at random, and 24 more whose tops or products were their cell's lowest in a quicker look at the rest. At the random ones it found products that didn't last at 11, no path at 5, a saddle at 4, the molecule splitting at another bond first at 2, the molecule falling apart once it was put there at 1 and other bonds reacting too or instead at 1. Those counts aren't DFT's.", "summary_eV": {"the lowest top over the free gas": {"r²SCAN+rVV10": -0.3, "r²SCAN": 0.1, "rev-vdW-DF2": -0.28, "PBE0-D3(BJ)": -0.41, "note": "Of the 5 bonds studied, the molecule falls apart with no barrier once it's put there at 2. The lowest start with no barrier lies about 0.5 eV over the free gas, in r²SCAN+rVV10. M and X stay bonded."}, "the barrier at the bond with the lowest top": {"r²SCAN+rVV10": 0.06, "r²SCAN": 0.06, "rev-vdW-DF2": 0.05, "PBE0-D3(BJ)": 0.09, "note": "Of the 5 bonds studied, the molecule falls apart with no barrier once it's put there at 2. M and X stay bonded."}, "the lowest energy of reaction": {"r²SCAN+rVV10": -0.71, "r²SCAN": -0.32, "rev-vdW-DF2": -0.68, "PBE0-D3(BJ)": -0.89, "note": "M and X stay bonded."}, "a typical top over the free gas": {"note": "Of the 3 typical bonds studied, the molecule falls apart with no barrier once it's put there at 2."}, "a typical barrier": {"note": "Of the 3 typical bonds studied, the molecule falls apart with no barrier once it's put there at 2."}, "a typical energy of reaction": {"r²SCAN+rVV10": 0.14, "r²SCAN": 0.55, "rev-vdW-DF2": 0.15, "PBE0-D3(BJ)": -0.18, "note": "It's over 3 bonds. The potential found a path of this reaction's own at only 5 of 24 random bonds. M and X stay bonded at 2 of them."}}, "methods_agree_on": {"the sign of the lowest energy of reaction": true, "the sign of a typical energy of reaction": false, "the order of the bonds' tops": true, "the order of their energies of reaction": true}, "bonds": [{"cell": 1, "atoms_M_and_X": [7, 96], "chosen_for": "a low top", "outcome": "The path has one saddle. With the final settings and zero-point energies next to no barrier is left, so it has no rate. M and X stay bonded in the products.", "over_the_free_gas_and_the_bare_film_eV": {"before the top": {"r²SCAN+rVV10": -0.36, "r²SCAN": 0.04, "rev-vdW-DF2": -0.33, "PBE0-D3(BJ)": -0.5}, "top": {"r²SCAN+rVV10": -0.3, "r²SCAN": 0.1, "rev-vdW-DF2": -0.28, "PBE0-D3(BJ)": -0.41}, "products": {"r²SCAN+rVV10": -0.71, "r²SCAN": -0.32, "rev-vdW-DF2": -0.68, "PBE0-D3(BJ)": -0.89}}, "barrier_eV": {"r²SCAN+rVV10": 0.06, "r²SCAN": 0.06, "rev-vdW-DF2": 0.05, "PBE0-D3(BJ)": 0.09}, "r²SCAN+rVV10": {"zero-point_energies_to_add_eV": {"before the top": 0.04, "top": -0.01, "products": 0.15}, "top's_imaginary_wavenumber_with_the_rest_of_the_film_held_per_cm": 477, "bare_film": {"M's_neighbours_Å": "N 1.75, N 1.77, N 1.78, Si 2.26", "X's_neighbours_Å": "Si 1.72, Si 1.78, Si 1.79", "angles_at_X_from_M_degrees": [103, 113], "distances_Å": {"M–X": 1.78}, "Bader_charges": {"M": 2.72, "X": -2.29}, "gap_at_Γ_eV": {"r²SCAN+rVV10": 2.51, "PBE0-D3(BJ)": 3.99}}, "before the top": {"distances_Å": {"M–X": 1.79, "M–Y": 3.66, "Y–H": 1.46, "X–H": 2.02}, "Bader_charges": {"M": 2.71, "X": -2.27, "Y": -0.23, "H": 0.2}, "Y's_neighbours_Å": "H 1.46", "gap_at_Γ_eV": {"r²SCAN+rVV10": 2.47, "PBE0-D3(BJ)": 3.95}}, "top": {"distances_Å": {"M–X": 1.83, "M–Y": 3.39, "Y–H": 1.61, "X–H": 1.47}, "Bader_charges": {"M": 2.67, "X": -2.19, "Y": -0.46, "H": 0.34}, "gap_at_Γ_eV": {"r²SCAN+rVV10": 2.46, "PBE0-D3(BJ)": 3.94}}, "products": {"distances_Å": {"M–X": 2.01, "M–Y": 2.49, "Y–H": 2.39, "X–H": 1.04}, "Bader_charges": {"M": 2.58, "X": -2.04, "Y": -0.67, "H": 0.46}, "Y's_neighbours_Å": "Si 2.49", "gap_at_Γ_eV": {"r²SCAN+rVV10": 2.46, "PBE0-D3(BJ)": 3.93}}, "atoms_about_M_at_the_top_Å": "Si(M) 0.00 0.00 0.00; N -0.12 1.48 -0.91; N 1.65 -0.55 -0.24; N(X) -0.65 -0.37 1.66; Si -1.50 -0.99 -1.39; H(H) -0.10 0.88 2.21; H 0.31 2.34 -0.58; Si 0.02 1.11 -2.61; Si -2.45 -0.58 1.31; N -0.74 -0.44 -2.82; Si 0.28 -1.62 2.47; Si 2.23 -0.53 -1.91; N -2.84 1.04 0.72; N 1.89 -0.98 2.51; Br(Y) 0.85 2.15 2.48; N 0.17 -3.14 1.61; H 0.16 3.72 0.51; H -0.72 0.42 4.05; H -0.56 2.77 4.87", "rates": {"25 °C": {"free_energy_of_reaction_eV": -0.11}, "400 °C": {"free_energy_of_reaction_eV": 0.48}, "900 °C": {"free_energy_of_reaction_eV": 1.24}}}}, {"cell": 1, "atoms_M_and_X": [34, 106], "chosen_for": "being typical", "outcome": "Once put beside the bond, the molecule falls apart with no barrier. It was let go from a structure that the potential had relaxed with the molecule held together, which is no minimum, and which r²SCAN+rVV10 at 400 eV puts about 0.5 eV over the free gas. M and X stay bonded in the products.", "over_the_free_gas_and_the_bare_film_eV": {"products": {"r²SCAN+rVV10": -0.08, "r²SCAN": 0.32, "rev-vdW-DF2": -0.03, "PBE0-D3(BJ)": -0.31}}, "r²SCAN+rVV10": {"zero-point_energies_to_add_eV": {"products": 0.19}, "bare_film": {"M's_neighbours_Å": "H 1.47, N 1.71, N 1.73, N 1.74", "X's_neighbours_Å": "H 1.03, Si 1.73, Si 1.78", "angles_at_X_from_M_degrees": [107, 149], "distances_Å": {"M–X": 1.73}, "Bader_charges": {"M": 3.01, "X": -1.95}, "gap_at_Γ_eV": {"r²SCAN+rVV10": 2.51, "PBE0-D3(BJ)": 3.99}}, "products": {"distances_Å": {"M–X": 1.9, "M–Y": 2.57, "Y–H": 2.47, "X–H": 1.03}, "Bader_charges": {"M": 2.92, "X": -1.75, "Y": -0.68, "H": 0.46}, "Y's_neighbours_Å": "Si 2.57", "gap_at_Γ_eV": {"r²SCAN+rVV10": 2.48, "PBE0-D3(BJ)": 3.96}}, "atoms_about_M_in_the_products_Å": "Si(M) 0.00 0.00 0.00; H -0.04 1.31 -0.65; N -1.45 -0.77 0.56; N 0.17 -0.96 -1.50; N(X) 1.58 -0.69 0.80; H(H) 1.27 -0.73 1.78; H 1.61 -1.68 0.47; Br(Y) 0.01 1.35 2.19; Si 0.30 -2.65 -1.26; Si -1.53 -1.55 2.05; H 1.02 -2.88 0.03; H -0.28 -1.37 2.82; Si 3.36 -0.18 1.03; H -1.19 3.54 1.61; N 3.27 0.33 2.68; N 4.36 -1.61 0.86; H 0.42 1.86 4.48; Si 3.09 -0.89 3.89", "rates": {"25 °C": {"free_energy_of_reaction_eV": 0.56}, "400 °C": {"free_energy_of_reaction_eV": 1.17}, "900 °C": {"free_energy_of_reaction_eV": 1.96}}}}, {"cell": 1, "atoms_M_and_X": [46, 100], "chosen_for": "being typical", "no_result": "r²SCAN+rVV10 gave no result here. The products fell back."}, {"cell": 2, "atoms_M_and_X": [4, 66], "chosen_for": "being typical", "outcome": "Once put beside the bond, the molecule falls apart with no barrier. It was let go from a structure that the potential had relaxed with the molecule held together, which is no minimum, and which r²SCAN+rVV10 at 400 eV puts about 1.0 eV over the free gas. M and X stay bonded in the products.", "over_the_free_gas_and_the_bare_film_eV": {"products": {"r²SCAN+rVV10": 0.05, "r²SCAN": 0.47, "rev-vdW-DF2": 0.02, "PBE0-D3(BJ)": -0.32}}, "r²SCAN+rVV10": {"zero-point_energies_to_add_eV": {"products": 0.17}, "bare_film": {"M's_neighbours_Å": "N 1.76, N 1.82, N 1.83, Si 2.25", "X's_neighbours_Å": "Si 1.75, Si 1.79, Si 1.82", "angles_at_X_from_M_degrees": [104, 113], "distances_Å": {"M–X": 1.82}, "Bader_charges": {"M": 1.92, "X": -2.28}, "gap_at_Γ_eV": {"r²SCAN+rVV10": 2.65, "PBE0-D3(BJ)": 4.09}}, "products": {"distances_Å": {"M–X": 2.02, "M–Y": 2.47, "Y–H": 2.45, "X–H": 1.04}, "Bader_charges": {"M": 2.34, "X": -1.99, "Y": -0.66, "H": 0.43}, "Y's_neighbours_Å": "Si 2.47", "gap_at_Γ_eV": {"r²SCAN+rVV10": 2.61, "PBE0-D3(BJ)": 4.03}}, "atoms_about_M_in_the_products_Å": "Si(M) 0.00 0.00 0.00; N 1.44 -1.02 0.19; N -0.02 1.57 -1.00; N(X) -1.15 -1.07 1.27; Si -1.22 -1.10 -1.67; H(H) -0.74 -0.83 2.20; Br(Y) 0.79 1.08 2.07; Si -2.53 0.16 1.29; Si -0.63 -2.87 1.42; N 0.66 -2.56 2.55; N -0.67 3.48 1.19; H -0.77 0.65 4.02; N -3.06 -0.06 2.95; H 1.56 -0.35 4.02; H -0.15 -0.93 4.61; Si -2.19 0.61 4.29; H 0.77 3.67 3.39", "rates": {"25 °C": {"free_energy_of_reaction_eV": 0.68}, "400 °C": {"free_energy_of_reaction_eV": 1.3}, "900 °C": {"free_energy_of_reaction_eV": 2.09}}}}, {"cell": 3, "atoms_M_and_X": [4, 57], "chosen_for": "being typical", "outcome": "The path has 2 saddles.", "over_the_free_gas_and_the_bare_film_eV": {"before the top": {"r²SCAN+rVV10": 1.75, "r²SCAN": 2.18, "rev-vdW-DF2": 1.64, "PBE0-D3(BJ)": 1.43}, "top": {"r²SCAN+rVV10": 2.26, "r²SCAN": 2.69, "rev-vdW-DF2": 2.12, "PBE0-D3(BJ)": 2.03}, "products": {"r²SCAN+rVV10": 0.43, "r²SCAN": 0.85, "rev-vdW-DF2": 0.47, "PBE0-D3(BJ)": 0.07}}, "barrier_eV": {"r²SCAN+rVV10": 0.5, "r²SCAN": 0.52, "rev-vdW-DF2": 0.48, "PBE0-D3(BJ)": 0.6}, "r²SCAN+rVV10": {"zero-point_energies_to_add_eV": {"before the top": 0.09, "top": 0.0, "products": 0.16}, "top's_imaginary_wavenumber_with_the_rest_of_the_film_held_per_cm": 1003, "each_step's_start,_saddle_and_end_over_the_path's_start,_at_the_search's_settings,_eV": [[0.0, 0.5, -0.07], [-0.07, 0.0, -1.29]], "bare_film": {"M's_neighbours_Å": "H 1.48, N 1.72, N 1.72, N 1.75", "X's_neighbours_Å": "Si 1.75, Si 1.75, Si 1.81", "angles_at_X_from_M_degrees": [108, 133], "distances_Å": {"M–X": 1.75}, "Bader_charges": {"M": 2.99, "X": -2.3}, "gap_at_Γ_eV": {"r²SCAN+rVV10": 2.65, "PBE0-D3(BJ)": 4.08}}, "before the top": {"distances_Å": {"M–X": 1.75, "M–Y": 3.42, "Y–H": 1.44, "X–H": 2.63}, "Bader_charges": {"M": 3.0, "X": -2.3, "Y": -0.1, "H": 0.1}, "Y's_neighbours_Å": "H 1.44", "gap_at_Γ_eV": {"r²SCAN+rVV10": 2.62, "PBE0-D3(BJ)": 4.04}}, "top": {"distances_Å": {"M–X": 1.82, "M–Y": 3.16, "Y–H": 1.7, "X–H": 1.43}, "Bader_charges": {"M": 2.98, "X": -2.11, "Y": -0.45, "H": 0.32}, "gap_at_Γ_eV": {"r²SCAN+rVV10": 2.6, "PBE0-D3(BJ)": 4.04}}, "products": {"distances_Å": {"M–X": 3.33, "M–Y": 2.19, "Y–H": 2.76, "X–H": 1.02}, "Bader_charges": {"M": 2.9, "X": -1.97, "Y": -0.7, "H": 0.43}, "Y's_neighbours_Å": "Si 2.19", "gap_at_Γ_eV": {"r²SCAN+rVV10": 2.63, "PBE0-D3(BJ)": 4.06}}, "atoms_about_M_at_the_top_Å": "Si(M) 0.00 0.00 0.00; H -1.08 0.61 -0.76; N -0.71 -1.47 0.45; N 0.40 0.99 1.33; N(X) 1.51 -0.16 -1.01; H(H) 1.04 0.95 -1.77; Si -1.23 -2.47 -0.89; Si 1.16 2.49 0.95; Si -0.33 0.78 2.84; Si 1.36 -1.33 -2.35; H 2.24 2.06 0.06; Br(Y) -0.19 1.75 -2.62; N 0.29 -2.60 -1.78; Si 3.21 -0.79 -0.16; H 2.62 -2.08 0.28; N 0.79 -0.67 -3.83; N 2.99 -1.87 -2.81; H 3.73 2.07 -2.08; Si 1.57 0.65 -4.77; N 0.98 4.45 -2.30; N 2.16 2.26 -4.23; N -2.50 2.69 -4.17", "rates": {"25 °C": {"log10_prefactor_per_s": 14.2, "log10_rate_once_there_per_s": 5.6, "log10_rate_at_1_bar_per_s": -33.4, "its_range_over_the_methods": [-40.8, -29.5], "free_energy_of_reaction_eV": 1.05}, "400 °C": {"log10_prefactor_per_s": 13.5, "log10_rate_once_there_per_s": 9.8, "log10_rate_at_1_bar_per_s": -12.1, "its_range_over_the_methods": [-15.4, -10.4], "free_energy_of_reaction_eV": 1.64}, "900 °C": {"log10_prefactor_per_s": 13.4, "log10_rate_once_there_per_s": 11.2, "log10_rate_at_1_bar_per_s": -4.7, "its_range_over_the_methods": [-6.6, -3.7], "free_energy_of_reaction_eV": 2.41}}}}, {"cell": 3, "atoms_M_and_X": [41, 106], "chosen_for": "a low top and low products", "outcome": "The path has one saddle. The barrier counts from another minimum of the molecule's, which lies 0.14 eV under the path's start. That minimum was found close by in another search, which may not be among these runs. M and X stay bonded in the products.", "over_the_free_gas_and_the_bare_film_eV": {"before the top": {"r²SCAN+rVV10": -0.42, "r²SCAN": -0.06, "rev-vdW-DF2": -0.4, "PBE0-D3(BJ)": -0.51}, "top": {"r²SCAN+rVV10": -0.08, "r²SCAN": 0.29, "rev-vdW-DF2": -0.1, "PBE0-D3(BJ)": -0.22}, "products": {"r²SCAN+rVV10": -0.65, "r²SCAN": -0.28, "rev-vdW-DF2": -0.66, "PBE0-D3(BJ)": -0.84}}, "barrier_eV": {"r²SCAN+rVV10": 0.34, "r²SCAN": 0.35, "rev-vdW-DF2": 0.31, "PBE0-D3(BJ)": 0.3}, "r²SCAN+rVV10": {"zero-point_energies_to_add_eV": {"before the top": 0.04, "top": 0.01, "products": 0.18}, "top's_imaginary_wavenumber_with_the_rest_of_the_film_held_per_cm": 426, "bare_film": {"M's_neighbours_Å": "N 1.74, N 1.78, Si 2.28, Si 2.60", "X's_neighbours_Å": "H 1.02, Si 1.74, Si 1.79", "angles_at_X_from_M_degrees": [113, 138], "distances_Å": {"M–X": 1.74}, "Bader_charges": {"M": 1.58, "X": -1.96}, "gap_at_Γ_eV": {"r²SCAN+rVV10": 2.65, "PBE0-D3(BJ)": 4.08}}, "before the top": {"distances_Å": {"M–X": 1.74, "M–Y": 4.3, "Y–H": 1.48, "X–H": 5.27}, "Bader_charges": {"M": 1.66, "X": -1.96, "Y": -0.27, "H": 0.2}, "Y's_neighbours_Å": "H 1.48", "gap_at_Γ_eV": {"r²SCAN+rVV10": 2.65, "PBE0-D3(BJ)": 4.08}}, "top": {"distances_Å": {"M–X": 1.81, "M–Y": 3.31, "Y–H": 1.59, "X–H": 1.55}, "Bader_charges": {"M": 1.42, "X": -1.85, "Y": -0.42, "H": 0.31}, "gap_at_Γ_eV": {"r²SCAN+rVV10": 2.68, "PBE0-D3(BJ)": 4.11}}, "products": {"distances_Å": {"M–X": 1.89, "M–Y": 2.81, "Y–H": 2.76, "X–H": 1.03}, "Bader_charges": {"M": 1.63, "X": -1.71, "Y": -0.67, "H": 0.45}, "gap_at_Γ_eV": {"r²SCAN+rVV10": 2.42, "PBE0-D3(BJ)": 3.81}}, "atoms_about_M_at_the_top_Å": "Si(M) 0.00 0.00 0.00; N 0.50 0.80 -1.50; N(X) -1.78 0.32 0.10; Si 0.97 1.51 1.40; H -2.02 0.76 -0.80; H(H) -2.11 -1.02 -0.60; Si 1.45 -2.08 0.29; Si 1.84 1.95 -1.17; N 2.41 1.64 0.44; H -1.76 0.26 -2.73; Br(Y) -1.86 -2.23 -1.59; Si -2.79 1.41 1.24; N -2.95 -2.47 1.40; N -3.57 0.19 2.26; Si -4.17 -1.13 1.19; H -0.16 -4.29 -1.60; H -3.56 -2.76 -3.18", "rates": {"25 °C": {"log10_prefactor_per_s": 12.8, "log10_rate_once_there_per_s": 7.1, "log10_rate_at_1_bar_per_s": 6.2, "its_range_over_the_methods": [0.1, 7.7], "free_energy_of_reaction_eV": -0.04}, "400 °C": {"log10_prefactor_per_s": 12.5, "log10_rate_once_there_per_s": 10.0, "log10_rate_at_1_bar_per_s": 5.6, "its_range_over_the_methods": [2.8, 6.6], "free_energy_of_reaction_eV": 0.53}, "900 °C": {"log10_prefactor_per_s": 12.4, "log10_rate_once_there_per_s": 11.0, "log10_rate_at_1_bar_per_s": 5.5, "its_range_over_the_methods": [3.9, 6.1], "free_energy_of_reaction_eV": 1.26}}}}], "run_times": ["r²SCAN+rVV10 relaxation of the film alone, in VASP, 3 runs (124 atoms): 217 to 286 s each on 16 vCPUs (AMD EPYC, Intel Xeon).", "a search for the reaction's paths with the learned potential PET-MAD and D3(BJ), 3 runs (126 atoms): 6,563 to 9,568 s each on 8 vCPUs (AMD EPYC, Intel Xeon).", "r²SCAN+rVV10 search for the saddle and its two sides, in VASP, with the learned potential PET-MAD choosing the steps, 6 runs (126 atoms): 1,028 to 9,406 s each on 16 vCPUs (AMD EPYC, Intel Xeon).", "r²SCAN+rVV10 relaxation of the products, in VASP, with the learned potential PET-MAD choosing the steps, 6 runs (126 atoms): 158 to 852 s each on 16 vCPUs (AMD EPYC, Intel Xeon).", "single points in r²SCAN+rVV10, then rev-vdW-DF2, then r²SCAN, then PBE0-D3(BJ), in VASP, 15 runs (2 to 126 atoms): 338 to 1,603 s each on 16 vCPUs (AMD EPYC, Intel Xeon).", "r²SCAN+rVV10 vibrations of the reacting atoms, by finite differences, in VASP, 16 runs (124 to 126 atoms): 687 to 2,037 s each on 16 vCPUs (AMD EPYC, Intel Xeon).", "r²SCAN+rVV10 single points with no spin, opposed spins and as a triplet, in VASP, 8 runs (126 atoms): 357 to 705 s each on 16 vCPUs (AMD EPYC, Intel Xeon).", "r²SCAN+rVV10 relaxation of the film once the gas is taken out, in VASP, with the learned potential PET-MAD choosing the steps, 5 runs (124 atoms): 272 to 623 s each on 16 vCPUs (AMD EPYC, Intel Xeon).", "r²SCAN+rVV10 relaxation and vibrations of the free gas, in VASP (2 atoms): 370 s on 16 vCPUs (AMD EPYC)."]}